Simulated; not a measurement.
{"material": "amorphous SiO₂/largely crystalline HfO₂ with an oxide layer of 75% Dy and 25% Y", "family": "dipole layers between amorphous silica and largely crystalline hafnia", "design": {"dopant": "Y", "codopant": "Dy", "share": 75}, "added_cations_1e14_per_cm2": {"Dy": 5.44, "Y": 1.81}, "method": "Learned potentials made this structure. NEP89 quenched the two films, and PET-MAD relaxed them, and then, with every mass set to 25 u, melted the middle of the stack at 5000 K, held it at 3200 K for 4.5 ps, cooled it to 1400 K in 9 ps and then to 100 K, and relaxed it. r²SCAN in our DFT code at 500 eV (PAW, Γ point, dipole correction) then relaxed it for up to 12 steps, towards 0.12 eV/Å. Atoms tagged 0 stayed where the potentials put them, and those tagged 2 moved as one body. The undoped stacks' and crystalline oxides' values were calculated beforehand in our DFT code, with the same PAW files. A threshold shift is the vacuum step of a blank, which is the same stack with a layer of HfO₂, less this stack's. The learned potential is poor for open 4f shells, so it melted Y in place of Dy, and only the DFT relaxation tells the two apart. There Dy is trivalent, with its 4f electrons held in the core, so their levels are left out of the gap.", "check_against_measurements": "This method missed its check: for six elements, differences between mean shifts were 0.32 V off, where 0.25 was allowed and predicting no change gives 0.44. That supports a large change's direction, and not its size. The other quantities are unchecked. Measured with Dy alone, in other stacks: about −0.25 V from a 1 nm cap, of which an unknown share reached the interface (Van Elshocht et al., Journal of Vacuum Science and Technology B 27, 209, 2009). Measured with Y alone, in other stacks: −0.14 V for 0.1 nm of its oxide, and −0.22 V for 0.7 nm (Zheng et al., IEEE Transactions on Electron Devices, 2022).", "limits": "There is no silicon channel, gate metal or fixed charge, and the layer was put at the interface by hand. The potentials have no explicit long-range electrostatics. PET-MAD's energies favour large dipoles more than r²SCAN's do, so it probably exaggerates differences between layers. The slab's free faces can set its gap. The melt's height is fixed by an assumed volume for each oxide, which the added thickness mostly repeats.", "note": "This is one small glass. Its step scatters from glass to glass by 0.6 to 1.2 V, depending on the layer, so only the mean of many is a prediction. A state's shares are as our DFT code divides it among the atoms, and another division would give other shares.", "caution": "Some of these results are doubtful; see the notes after them.", "zero_of_the_shifts": "The blank only adds HfO₂ to HfO₂, which should shift nothing, yet its vacuum step lies 0.26 ± 0.05 V from that of the stack with no layer, for an unknown cause. So the zero of these shifts is unsure by about that much, and those from the blank were mostly more negative than the measured ones.", "threshold_shift_of_all_cells_V": {"mean": -0.321, "standard_error": 0.068, "cells": 128, "mean_from_the_stack_with_no_layer": -0.056}, "r2SCAN": {"vacuum_step_hafnia_less_silica_eV": -2.115, "slab_gap_eV": 3.771, "highest_filled_state_shares": {"O": 0.94, "Si": 0.04, "Hf": 0.0, "Dy": 0.02, "Y": 0.0}, "lowest_empty_state_shares": {"O": 0.39, "Si": 0.0, "Hf": 0.61, "Dy": 0.0, "Y": 0.0}, "threshold_shift_V": 0.258, "largest_force_left_eV_per_angstrom": 0.101, "dopants": {"Dy": {"effective_coordination_number": 5.25, "oxygen_bond_angstrom": 2.249, "share_of_its_oxygens_on_Si": 0.48, "share_of_its_oxygens_on_Hf": 0.48}, "Y": {"effective_coordination_number": 4.59, "oxygen_bond_angstrom": 2.211, "share_of_its_oxygens_on_Si": 0.55, "share_of_its_oxygens_on_Hf": 0.64}}, "Si_O_Si_bridges": 40, "oxygens_on_one_Si": 16, "O_O_bonds": 0}, "structure_from_the_learned_potentials": {"cell_angstrom": [10.5, 10.5, 29.0], "elements": "O O Si O Si O O O O O Si Si O O O O O O O Si O O Si O O O O O Si O O O O Si O Si O Si O O Si O O O Si O O O Si O Si Si Si Si Si O O O O O O O O O Si Si Si Si O Si O Si Hf O O O Hf Hf O O O O O O Hf Hf O O O O O O O O O O O O O O O Hf Hf O O Hf Hf O O Hf Hf O O O Hf O O Hf Hf Hf O Hf O O O O O Hf O O Hf Hf O Hf O O O O Hf Hf O O Hf Hf O Dy Dy Dy Y O O O O O O Dy Dy O O Y O O Dy O", "tags": "00010011011110000011101100110101000001010110010010111111110011111000000011221221212122212111122122222211211112222122112211212112221121111212111211111111111111111111", "positions_angstrom": [[3.497, 2.172, 6.173], [4.709, 10.22, 8.5], [0.591, 2.062, 8.535], [7.496, 2.592, 9.282], [2.102, 1.363, 6.183], [1.678, 7.81, 5.075], [0.741, 2.156, 10.126], [3.377, 3.945, 12.202], [9.574, 1.588, 8.191], [8.674, 0.376, 10.333], [6.866, 4.015, 9.68], [8.682, 4.592, 12.107], [5.495, 3.806, 10.539], [1.025, 2.388, 5.518], [9.637, 4.157, 6.266], [4.038, 8.484, 5.727], [7.383, 0.137, 8.142], [5.687, 0.768, 6.333], [4.462, 8.51, 10.56], [4.624, 4.74, 11.536], [9.973, 6.376, 10.323], [10.448, 8.305, 8.808], [4.673, 0.986, 9.535], [7.879, 4.791, 10.691], [1.365, 6.654, 7.456], [8.922, 6.267, 7.887], [8.124, 8.221, 9.834], [2.247, 7.598, 9.748], [2.509, 8.99, 5.833], [7.274, 9.655, 12.053], [2.26, 10.498, 5.308], [3.378, 0.502, 10.426], [4.19, 7.248, 8.104], [8.236, 1.189, 9.01], [9.948, 6.637, 5.54], [6.011, 10.142, 7.474], [7.526, 5.428, 5.846], [3.869, 7.276, 9.705], [5.747, 3.474, 6.248], [4.638, 10.11, 12.579], [4.978, 2.168, 6.788], [6.653, 4.16, 14.91], [10.286, 4.974, 12.302], [4.911, 2.234, 8.431], [9.001, 5.64, 6.395], [8.089, 5.572, 13.306], [5.216, 6.1, 6.208], [1.629, 1.094, 7.732], [2.854, 3.17, 13.601], [0.963, 3.523, 7.895], [3.623, 9.664, 11.369], [9.282, 7.21, 9.183], [6.082, 0.265, 12.19], [3.422, 9.673, 16.609], [6.553, 5.458, 13.988], [4.065, 5.92, 10.534], [5.548, 5.328, 12.699], [2.299, 1.704, 13.066], [6.573, 4.87, 8.301], [2.074, 9.091, 7.386], [8.72, 3.025, 12.523], [5.843, 0.971, 10.713], [9.81, 9.003, 11.79], [2.879, 10.063, 18.174], [8.505, 9.377, 10.957], [6.244, 4.941, 6.694], [4.938, 7.596, 6.736], [1.471, 7.997, 8.381], [6.199, 8.6, 7.008], [1.042, 6.544, 5.857], [1.518, 5.007, 5.573], [0.704, 3.779, 6.293], [9.725, 9.049, 19.786], [1.115, 10.074, 20.169], [6.369, 6.426, 22.109], [9.869, 3.903, 21.92], [6.342, 3.755, 19.722], [8.119, 5.311, 22.402], [8.114, 9.19, 23.855], [8.472, 9.405, 15.173], [6.369, 3.902, 21.918], [8.018, 2.513, 19.679], [2.868, 6.426, 22.111], [7.987, 1.479, 16.064], [4.618, 5.312, 22.401], [1.117, 0.064, 22.387], [8.122, 6.751, 23.922], [6.482, 5.095, 18.259], [9.868, 1.183, 22.101], [10.227, 0.921, 13.65], [4.643, 10.357, 20.177], [10.012, 2.201, 18.175], [4.584, 5.026, 20.236], [4.616, 9.191, 23.859], [4.618, 6.75, 23.925], [1.09, 2.418, 20.145], [6.366, 9.154, 21.906], [4.616, 3.937, 23.871], [9.868, 6.429, 22.1], [4.616, 1.495, 23.916], [9.869, 9.157, 21.904], [6.369, 7.901, 23.492], [8.145, 6.317, 18.478], [6.484, 10.311, 18.201], [2.868, 9.152, 21.905], [8.414, 0.644, 14.324], [9.811, 3.621, 19.787], [8.152, 10.349, 20.181], [4.738, 7.846, 20.007], [1.117, 5.311, 22.4], [9.869, 7.899, 23.487], [1.119, 3.938, 23.872], [1.118, 1.495, 23.918], [0.85, 6.282, 16.376], [2.868, 7.9, 23.492], [2.867, 1.178, 22.1], [8.133, 7.769, 19.987], [4.667, 1.096, 18.496], [9.868, 2.645, 23.5], [6.368, 2.644, 23.498], [0.314, 7.455, 14.044], [8.121, 1.168, 18.139], [8.117, 3.937, 23.874], [3.963, 3.032, 14.706], [2.866, 3.902, 21.916], [9.814, 10.191, 18.064], [6.152, 2.358, 17.867], [4.616, 0.062, 22.386], [1.113, 6.75, 23.922], [6.368, 1.178, 22.104], [1.094, 1.084, 18.682], [2.898, 3.636, 19.79], [8.118, 1.495, 23.92], [3.06, 8.909, 19.879], [2.838, 4.834, 18.177], [2.445, 7.374, 18.872], [1.089, 4.98, 20.221], [1.117, 9.19, 23.858], [1.107, 5.959, 18.298], [8.118, 0.065, 22.386], [2.811, 2.08, 18.304], [2.023, 9.668, 15.757], [6.449, 8.95, 19.74], [2.868, 2.644, 23.496], [4.408, 0.488, 16.408], [1.549, 10.306, 13.71], [0.604, 7.336, 11.813], [10.256, 8.243, 16.195], [6.659, 8.297, 16.06], [2.28, 9.099, 12.051], [10.27, 7.559, 18.567], [8.135, 4.999, 20.282], [6.162, 6.795, 14.756], [4.671, 2.532, 19.962], [6.542, 1.104, 13.528], [0.366, 2.67, 12.143], [4.546, 6.384, 18.368], [9.758, 4.929, 18.267], [6.483, 7.63, 18.14], [5.78, 2.385, 15.526], [4.308, 8.335, 16.669], [8.507, 7.006, 16.578], [10.436, 5.414, 14.575], [1.454, 3.913, 14.004]]}, "structure_after_r2SCAN": {"cell_angstrom": [10.5, 10.5, 29.0], "elements": "O O Si O Si O O O O O Si Si O O O O O O O Si O O Si O O O O O Si O O O O Si O Si O Si O O Si O O O Si O O O Si O Si Si Si Si Si O O O O O O O O O Si Si Si Si O Si O Si Hf O O O Hf Hf O O O O O O Hf Hf O O O O O O O O O O O O O O O Hf Hf O O Hf Hf O O Hf Hf O O O Hf O O Hf Hf Hf O Hf O O O O O Hf O O Hf Hf O Hf O O O O Hf Hf O O Hf Hf O Dy Dy Dy Y O O O O O O Dy Dy O O Y O O Dy O", "tags": "00010011011110000011101100110101000001010110010010111111110011111000000011221221212122212111122122222211211112222122112211212112221121111212111211111111111111111111", "positions_angstrom": [[3.497, 2.172, 6.173], [4.709, 10.22, 8.5], [0.591, 2.062, 8.535], [7.471, 2.574, 9.249], [2.102, 1.363, 6.183], [1.678, 7.81, 5.075], [0.782, 2.141, 10.116], [3.356, 4.052, 12.201], [9.574, 1.588, 8.191], [8.659, 0.4, 10.349], [6.844, 3.987, 9.655], [8.741, 4.56, 12.023], [5.464, 3.777, 10.502], [1.025, 2.388, 5.518], [9.637, 4.157, 6.266], [4.038, 8.484, 5.727], [7.383, 0.137, 8.142], [5.687, 0.768, 6.333], [4.502, 8.502, 10.52], [4.626, 4.75, 11.487], [9.867, 6.396, 10.335], [10.448, 8.305, 8.808], [4.663, 0.993, 9.507], [7.879, 4.731, 10.653], [1.365, 6.654, 7.456], [8.922, 6.267, 7.887], [8.089, 8.264, 9.778], [2.255, 7.594, 9.737], [2.509, 8.99, 5.833], [7.281, 9.667, 12.046], [2.26, 10.498, 5.308], [3.374, 0.508, 10.4], [4.19, 7.248, 8.104], [8.236, 1.189, 9.01], [9.948, 6.637, 5.54], [6.011, 10.142, 7.474], [7.526, 5.428, 5.846], [3.874, 7.272, 9.686], [5.747, 3.474, 6.248], [4.636, 10.099, 12.536], [4.978, 2.168, 6.788], [6.73, 4.308, 14.865], [10.348, 4.931, 12.222], [4.911, 2.234, 8.431], [9.001, 5.64, 6.395], [8.161, 5.583, 13.181], [5.216, 6.1, 6.208], [1.629, 1.094, 7.732], [2.902, 3.293, 13.628], [0.963, 3.523, 7.895], [3.646, 9.649, 11.296], [9.249, 7.234, 9.16], [6.068, 0.27, 12.128], [3.633, 9.586, 16.269], [6.631, 5.533, 13.849], [4.072, 5.923, 10.502], [5.614, 5.307, 12.601], [2.458, 1.809, 13.053], [6.573, 4.87, 8.301], [2.074, 9.091, 7.386], [8.786, 2.999, 12.495], [5.844, 0.96, 10.664], [9.801, 9.012, 11.742], [3.107, 9.998, 17.823], [8.497, 9.382, 10.919], [6.244, 4.941, 6.694], [4.938, 7.596, 6.736], [1.471, 7.997, 8.381], [6.199, 8.6, 7.008], [1.042, 6.544, 5.857], [1.518, 5.007, 5.573], [0.704, 3.779, 6.293], [9.957, 8.957, 19.376], [1.349, 9.972, 19.759], [6.615, 6.294, 21.68], [10.115, 3.771, 21.49], [6.569, 3.647, 19.301], [8.364, 5.178, 21.972], [8.36, 9.058, 23.426], [8.674, 9.475, 14.929], [6.615, 3.769, 21.488], [8.263, 2.419, 19.256], [3.114, 6.293, 21.682], [8.182, 1.534, 15.703], [4.864, 5.179, 21.972], [1.363, -0.069, 21.958], [8.368, 6.619, 23.492], [6.722, 4.997, 17.861], [10.114, 1.05, 21.672], [10.39, 0.973, 13.47], [4.907, 10.237, 19.762], [10.256, 2.095, 17.759], [4.82, 4.918, 19.803], [4.862, 9.059, 23.43], [4.864, 6.618, 23.495], [1.329, 2.307, 19.731], [6.611, 9.022, 21.477], [4.862, 3.805, 23.441], [10.114, 6.296, 21.67], [4.862, 1.363, 23.487], [10.114, 9.025, 21.475], [6.615, 7.768, 23.063], [8.392, 6.215, 18.062], [6.742, 10.188, 17.742], [3.114, 9.019, 21.476], [8.548, 0.659, 13.978], [10.055, 3.521, 19.345], [8.381, 10.245, 19.766], [4.988, 7.73, 19.561], [1.363, 5.179, 21.971], [10.114, 7.766, 23.057], [1.365, 3.805, 23.443], [1.364, 1.362, 23.489], [1.134, 6.316, 16.018], [3.114, 7.768, 23.063], [3.113, 1.046, 21.671], [8.368, 7.67, 19.581], [4.89, 0.994, 18.117], [10.114, 2.512, 23.07], [6.614, 2.512, 23.069], [0.284, 7.407, 13.863], [8.361, 1.09, 17.712], [8.363, 3.805, 23.445], [4.048, 3.215, 14.702], [3.112, 3.769, 21.487], [10.047, 10.083, 17.645], [6.37, 2.261, 17.523], [4.862, -0.07, 21.956], [1.359, 6.618, 23.492], [6.614, 1.046, 21.674], [1.34, 0.985, 18.275], [3.137, 3.544, 19.359], [8.364, 1.363, 23.491], [3.312, 8.789, 19.468], [3.078, 4.741, 17.756], [2.673, 7.267, 18.493], [1.32, 4.862, 19.799], [1.362, 9.058, 23.429], [1.356, 5.874, 17.884], [8.364, -0.068, 21.957], [3.053, 1.993, 17.892], [2.198, 9.57, 15.488], [6.692, 8.84, 19.316], [3.114, 2.512, 23.066], [4.612, 0.39, 16.019], [1.72, 10.409, 13.548], [0.622, 7.344, 11.732], [10.475, 8.264, 15.9], [6.885, 8.374, 15.768], [2.296, 9.089, 11.95], [10.488, 7.442, 18.204], [8.4, 4.894, 19.848], [6.235, 6.926, 14.492], [4.892, 2.416, 19.577], [6.565, 1.171, 13.386], [0.492, 2.741, 12.116], [4.785, 6.29, 17.898], [10.008, 4.814, 17.794], [6.749, 7.516, 17.737], [5.93, 2.437, 15.245], [4.513, 8.256, 16.396], [8.772, 6.885, 16.149], [10.348, 5.414, 14.512], [1.462, 3.934, 14.024]]}, "notes_on_the_results": {"known_limit": "Where our DFT code holds a lanthanide's 4f shell in the core, it uses pslibrary's PAW files with an added f projector. That projector was set by agreement with VASP, so a repeat in VASP isn't wholly independent. "}, "run_times": ["melt and quench of 2 cells with the learned potential PET-MAD, 64 runs (164 atoms): 2,912 to 4,964 s each on 4 vCPUs (AMD EPYC, Intel Xeon).", "r²SCAN relaxation in our DFT code, 128 runs (164 atoms): 131 to 1,145 s each on 16 vCPUs (AMD EPYC, Intel Xeon).", "HSE06 single point in our DFT code, 4 runs (164 atoms): 548 to 1,209 s each on 16 vCPUs (AMD EPYC, Intel Xeon)."]}